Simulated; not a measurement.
{"formula": "AlAsO4", "space_group": "C222_1", "property": "effective masses", "method": {"name": "r²SCAN without spin–orbit coupling or phonons, as the bare bands' conductivity masses, averaged over each edge's carriers at 300 K", "program": "The DFT code and BoltzTraP2 26.3.1", "known_error": "We have no test on bands as narrow as its holes', whose masses depend strongly on the functional, and whose real carriers often hop as small polarons, while in our tests the electrons' masses of 12 semiconductors were 8% off HSE06's."}, "notes": ["A carrier's mass is the harmonic mean over directions.", "The distance to the next band is the least at one k-point, among the states within 0.1 eV of the edge.", "A density-of-states mass gives the effective density of states at 300 K, and can lie under the conductivity mass where a band isn't parabolic.", "The remaining notes are on the crystal's structure and ground state.", "The gap in r²SCAN is typically 20 to 30% too narrow, by our tests."], "caution": "The crystal's structure or ground state is in some doubt; see the notes after the results.", "values": {"electron_mass_mₑ": 0.54, "electron_density_of_states_mass_mₑ": 0.53, "effective_density_of_conduction_states_at_300_K_per_cm3": 9.8e+18, "conduction_bottom_at": "Γ", "distance_to_the_next_conduction_band_eV": 2.07, "hole_mass_mₑ": 3.8, "hole_masses_by_direction_mₑ": {"along c": 3.4, "along b": 3.9, "along a": 4.0}, "hole_density_of_states_mass_mₑ": 3.2, "effective_density_of_valence_states_at_300_K_per_cm3": 1.5e+20, "valence_top_at": "Γ", "distance_to_the_next_valence_band_eV": 0.26}, "structure": {"cell": {"a": 7.155, "b": 7.163, "c": 7.096}, "sites": [["Al", "4a", 0.1836, 0, 0], ["As", "4b", 0, 0.3189, 0.25], ["O", "8c", 0.0416, 0.1904, 0.0574], ["O", "8c", 0.184, 0.4551, 0.2979]], "relaxed_in": "r²SCAN", "starting_structure": "a calculated one from the Alexandria database"}, "ground_state": {"method": "r²SCAN", "program": "dft", "energy_above_hull_meV_per_atom": 12, "magnetic_order": "none"}, "notes_on_the_results": {"notes": ["The remaining notes are on the crystal's structure and ground state.", "The crystal lies 12 meV per atom above another structure of this formula, a measured one (COD 9008401) in space group P3_221."]}, "run_times": {"this_property": ["r²SCAN single point with band energies (12 atoms, 72 k-points, bands at 55 k-points): 19 s on 4 vCPUs (Intel Xeon).", "r²SCAN single point with band energies, 4 runs (12 atoms, 72 k-points): from 8 s (bands at 320 k-points) to 21 s (bands at 262 k-points) on 16 vCPUs, summing to 64 s.", "BoltzTraP2, band interpolation and Boltzmann transport (12 atoms, 5 bands, 516 irreducible k-points): 5 s on 4 vCPUs (Intel Xeon).", "Together these used 19 vCPU-minutes."]}}